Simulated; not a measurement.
{"formula": "BaSrCu4V4O16", "space_group": "I-42d", "property": "relaxed structure and formation energy", "method": {"name": "r²SCAN", "program": "dft", "known_error": "On oxides and halides in our tests, it missed measured formation enthalpies by 0.07 eV per atom and volumes by 1% on average. Its competing phases and elements may have used any of our builds. Put on one zero, their energies agreed within 0.13 meV per atom in nine of ten, but about one magnetic run in fifty ended in another state."}, "notes": ["A learned potential took the relaxation's first steps, and DFT finished it. No distortion of lower symmetry was looked for, except any that an order of spins or orbitals brings, so the crystal may be unstable against one.", "The hull is built from a list of measured and predicted phases of these elements, in the same method. Most of those were relaxed by a learned potential and then loosely by DFT, which in a few left the potential's cell as it was.", "In our tests the cohesive energies of 22 transition metals missed by 0.4 eV per atom on average, and a compound carries its elements' errors in proportion.", "A label such as V1 counts that element's sites, in the structure's order.", "r²SCAN can choose the wrong magnetic order, or give one to a crystal that really has none."], "caution": "Some of these results are doubtful; see the notes after them.", "values": {"formation_energy_eV_per_atom": -2.198, "energy_above_hull_meV_per_atom": 8, "cohesive_energy_eV_per_atom": 5.41, "band_gap_eV": 1.26, "gap_is_direct": false, "least_direct_gap_eV": 1.31, "density_g_per_cm3": 4.76, "volume_Å3_per_atom": 12.59, "magnetic_order": "antiferromagnetic", "kind_of_order_is_decided_in_this_method": true, "net_moment_μB_per_formula_unit": 0.0, "dimensions_of_bonding": 3, "is_polar": false, "nearest_neighbours_Å": {"V–O": 1.68, "Cu–O": 1.91, "Sr–O": 2.62, "Ba–O": 2.78}, "neighbours": {"Ba": "12 O (4 at 2.78, 4 at 2.84 and 4 at 3.10 Å) [BaO₁₂ cuboctahedron]", "Sr": "12 O (4 at 2.62, 4 at 2.99 and 4 at 3.21 Å) [distorted SrO₁₂ cuboctahedron]", "Cu": "6 O (4 at 1.91 to 1.97, 1 at 2.30 and 1 at 2.69 Å) [CuO₆ octahedron, uneven bonds, angles 80 to 103°]", "V1 and V2": "4 O at 1.68 to 1.76 Å [VO₄ tetrahedron, angles 104 to 115°]", "O1": "1 V at 1.68 Å, 1 Cu at 2.30 Å (V–O–Cu 125°), 1 Sr at 2.62 Å and 1 Ba at 3.10 Å", "O2": "1 V at 1.72 Å, 1 Cu at 1.95 Å (V–O–Cu 126°), 1 Ba at 2.78 Å and 1 Sr at 2.99 Å", "O3": "1 V at 1.71 Å, 2 Cu at 1.91 and 2.69 Å and 1 Ba at 2.84 Å", "O4": "1 V at 1.76 Å, 2 Cu at 1.93 and 1.97 Å and 1 Sr at 3.21 Å"}, "shortest_distances_of_other_pairs_Å": {"Cu–Cu": 2.85, "Cu–V": 3.28, "Ba–V": 3.42, "Sr–V": 3.56, "Ba–Cu": 3.6, "Sr–Cu": 3.66, "V–V": 3.78}, "lowest_mixture_of_other_formulas": [{"formula": "BaCuV2O7", "space_group": "Pnma", "share_of_atoms": 0.423, "formation_energy_eV_per_atom": -2.476, "structure_is_from": "the Materials Project"}, {"formula": "Cu2V2O7", "space_group": "C2/c", "share_of_atoms": 0.211, "formation_energy_eV_per_atom": -1.888, "structure_is_from": "the Materials Project"}, {"formula": "Sr2V2O7", "space_group": "P-1", "share_of_atoms": 0.211, "formation_energy_eV_per_atom": -3.033, "structure_is_from": "the Materials Project"}, {"formula": "CuO", "space_group": "C2/c", "share_of_atoms": 0.154, "formation_energy_eV_per_atom": -0.771, "structure_is_from": "the Materials Project"}], "energy_above_that_mixture_meV_per_atom": 8}, "structure": {"cell": {"a": 12.767, "c": 8.033}, "sites": [["Ba", "4a", 0, 0, 0], ["Sr", "4b", 0, 0, 0.5], ["Cu", "16e", 0.1598, 0.1749, 0.7563], ["V", "8d", 0.0538, 0.25, 0.125], ["V", "8d", 0.5942, 0.25, 0.125], ["O", "16e", 0.0168, 0.6572, 0.5421], ["O", "16e", 0.0221, 0.6606, 0.0194], ["O", "16e", 0.13, 0.1803, 0.9893], ["O", "16e", 0.1729, 0.6819, 0.7692]], "relaxed_in": "r²SCAN", "before_relaxation": {"source": "a calculated one from the Materials Project", "space_group": "I-42d", "cell": {"a": 12.903, "c": 8.167}, "sites": [["Ba", "4a", 0, 0, 0], ["Sr", "4b", 0, 0, 0.5], ["Cu", "16e", 0.1587, 0.1743, 0.7553], ["V", "8d", 0.0555, 0.25, 0.125], ["V", "8d", 0.5953, 0.25, 0.125], ["O", "16e", 0.0178, 0.6578, 0.5382], ["O", "16e", 0.0213, 0.6589, 0.0213], ["O", "16e", 0.1342, 0.1811, 0.9886], ["O", "16e", 0.1719, 0.6767, 0.7689]]}}, "notes_on_the_results": {"notes": ["Through its 12 O, Ba shares faces with 2 Sr and 4 Cu, edges with 4 V, and corners with 4 Cu and 4 V. Through its 12 O, Sr shares faces with 2 Ba and 4 Cu, edges with 4 V, and corners with 4 Cu and 4 V. Through its 6 O, Cu shares faces with 1 Ba and 1 Sr, edges with 2 Cu, and corners with 1 Ba, 1 Sr and 6 V. Through its 4 O, V1 shares edges with 2 Ba, and corners with 2 Sr and 6 Cu. Through its 4 O, V2 shares edges with 2 Sr, and corners with 2 Ba and 6 Cu.", "The formation energy is relative to bcc Ba, fcc Sr (ferromagnetic in r²SCAN, unlike the real metal; the moments lower that metal by about 8 meV per Sr atom), fcc Cu, bcc V and O₂ molecules.", "No other structure of this formula was found to lie lower.", "The band gap is indirect, from the zone-boundary point k = (0.5, 0, 0.5) to a point near k = (0.75, 0.08, 0.11). The least direct gap lies at Γ. Here k is in the reciprocal axes of the conventional cell.", "Without a U, the gap in r²SCAN of a compound with moments on an open d shell can be several times too narrow."]}, "run_times": {"relaxation_and_ground_state": ["The learned potential PET-OMat, first guess at the structure, which DFT may not use (52 atoms): 11 s on 4 vCPUs (AMD EPYC).", "r²SCAN single point, 35 runs (spin-polarised): from 17 s (52 atoms, 32 k-points, light settings) to 2.8 min (52 atoms, 81 k-points) on 16 vCPUs, summing to 35 min.", "r²SCAN single point (52 atoms, 32 k-points, light settings): 24 s on 4 vCPUs (AMD EPYC).", "r²SCAN relaxation, 2 runs (52 atoms, spin-polarised): 46 s (3×3×3 k-mesh, 7 steps) and 47 s (32 k-points, 2 steps) on 16 vCPUs.", "r²SCAN single point with band energies, 2 runs (52 atoms, 81 k-points, spin-polarised): 4.8 min (bands at 52 k-points) and 6.5 min (bands at 72 k-points) on 16 vCPUs (Intel Xeon).", "Together these used 13 vCPU-hours."]}}